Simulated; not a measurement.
{"property": "core-level binding energies and their shifts (XPS)", "surface": "Si(100)-(2×1), with one H on each dimer atom", "species": "The face's own top atoms, with nothing added.", "structure_from": "r²SCAN+rVV10 in our DFT code relaxed it.", "series": ["Core levels of H-ended (100) faces, changing the semiconductor", "Core levels of H-ended Si, changing the face", "Core levels of the metals, nitrides and oxides that meet in selective deposition, changing the surface", "Core levels of Si(100), changing how the surface is ended"], "slab": "The slab was cut from the bulk crystal, with 7 atomic layers and an H-capped back. The lowest 2 layers and their H are held. Here its cell has 56 Si and 24 H in all, on 1.18 nm². This is the flat monohydride, whereas a wafer that was last cleaned in HF is rougher and richer in H.", "definition": "A binding energy is the energy that takes one electron out of that atom's core shell, with the other electrons relaxed and the nuclei held, as in the main line of an X-ray photoelectron spectrum (XPS). It counts from the clean face's vacuum level, with the substrate's own lines held where they are on the clean face, as spectra are aligned in practice. A measured spectrum counts from the sample's Fermi level, and so lies several eV lower, so it's the distances between the lines here, the substrate's included, that compare with one. A shift is this line less the other, so that a positive one is a higher binding energy. Its initial-state part is the change in the depth of the shell's Kohn–Sham level without a hole, and its final-state part is the rest, which is negative where the hole is better screened. Satellites, multiplets and vibrations are left out.", "method": "Plane-wave PAW DFT in VASP 6.6.1, in r²SCAN, HSE06 and PBEsol, all on that one structure, with a cutoff of 450 eV, real-space projectors, Gaussian smearing of 0.05 eV, a shifted 2×2 mesh, and the Coulomb kernel cut off across the vacuum. The PAW files are Si_GW and H. Each energy is the difference of two self-consistent total energies, with and without the hole (ΔSCF). The hole is spherical and has no spin, and the rest of the core is frozen. The runs have no spin. The electron leaves the slab. Our own classical correction turns the thin slab, with a hole in every cell, into a thick solid with one hole. It treats the hole as a charge in a layered dielectric (after Komsa and Pasquarello, Phys. Rev. Lett. 110, 095505, 2013), whose permittivity is the slab's own answer to a field in r²SCAN. With a hole the bands' fillings are held, with few or no empty bands, so VASP's warnings of too few bands and of their order are expected. The energy is minimised until a step gains under 3 meV, or for at most 16 steps (twice, if those still gain over 30), in PBEsol from the ground state's orbitals, and then in each other functional from the last one's. That aims at the state which grows out of the ground state, though where the hole pulls an empty level down, electrons can drift into it. HSE06 took one point of that mesh, plus r²SCAN's change from there to the whole mesh. Charges are Bader's, from critic2, and count the hole's own. They're only a rough guide to a shift, since a hole makes its atom's basin swell, and the border between two atoms of one element moves easily. A bond here is a distance within about 0.4 Å of the sum of two covalent radii.", "scale": "The calculation gives only differences, so each functional is made to match one measured line of each element, which no shift depends on: Si 2p3/2 at 107.1 eV in SiH4 gas (our estimate from the 107.3 eV that Ozaki et al., 2016 give for Si 2p, which we take for the doublet's centre).", "known_errors": "Our lab check was on bare and ended faces of Si, Ge, diamond and SiC, small organic molecules on Si and Ge, and bare III–V faces. r²SCAN missed 31 measured shifts between two lines of one element in one sample by 0.12 eV on average, or 25% of their mean size (HSE06 by 0.12 eV and PBEsol by 0.14 eV), and by 0.6 at most, and had the right sign in 24 of the 25 of 0.2 eV or more. It missed 6 distances between lines of unlike elements by 0.17 eV on average, or 0.06% (HSE06 by 0.16 eV and PBEsol by 0.24 eV), and by 0.3 at most. In a change of those from one species or surface to another it missed by 0.23 eV, or 25% of the changes' mean size. That met our own marks. On the molecules by which we chose the PAW files, r²SCAN's shifts differed on average from those of all-electron PySCF, whose whole core relaxes, by 0.18 eV for Si (7%; 6 molecules; 0.11 eV in the final-state part alone). In tests on a few insulators and semiconductors, a line moved by 0.03 eV on average and 0.16 at most with the holes twice as far apart, at the same coverage (21 holes, in PBEsol); by 0.03 eV on average and 0.10 at most with a thicker slab (9 holes, in PBEsol); by 0.01 eV on average and 0.08 at most with a finer k-mesh (15 holes, in PBEsol); by 0.03 eV on average and 0.13 at most with a cutoff of 600 eV and exact projectors (9 holes, in r²SCAN). A line also depends on its structure: bonds 0.02 Å shorter moved one molecule's Hf 4f by 0.22 eV.", "substrate": {"about": "Its own lines are of a hole on one atom near the clean slab's middle, which is only 4 Å under its outermost atoms, moved by their initial-state shifts to the mean of that element's atoms there.", "binding_energy_eV": {"Si 2p3/2": {"r²SCAN": 103.85, "HSE06": 103.91, "PBEsol": 103.99}}, "standard_deviation_of_those_atoms'_levels_in_r²SCAN_eV": {"Si": 0.17}, "electronic_permittivity_in_the_slab's_middle_in_r²SCAN": 11.2}, "lines": [{"line": "Si 2p3/2", "atom": "Si1", "which_is": "Si bonded to H and 3 Si", "atoms_like_it_with_itself": 8, "bond_lengths_ang": {"H": [1.49], "Si": [2.36, 2.36, 2.41]}, "height_over_the_clean_face's_outermost_heavy_atom_ang": 0.0, "binding_energy_eV": {"r²SCAN": 104.12, "HSE06": 104.18, "PBEsol": 104.21}, "shifts": [{"from": "the substrate's own line", "eV": {"r²SCAN": 0.27, "HSE06": 0.27, "PBEsol": 0.22}, "initial-state_part_in_r²SCAN_eV": 0.0, "final-state_part_in_r²SCAN_eV": 0.27}], "in_r²SCAN": {"bader_charge_without_and_with_the_hole_e": [0.56, -0.71], "correction_for_the_hole's_images_already_included_eV": 2.3}}, {"line": "Si 2p3/2", "atom": "Si2", "which_is": "Si bonded to 4 Si", "atoms_like_it_with_itself": 8, "bond_lengths_ang": {"Si": [2.35, 2.36, 2.36, 2.38]}, "height_over_the_clean_face's_outermost_heavy_atom_ang": -1.2, "binding_energy_eV": {"r²SCAN": 103.87, "HSE06": 103.94, "PBEsol": 104.02}, "shifts": [{"from": "the substrate's own line", "eV": {"r²SCAN": 0.02, "HSE06": 0.03, "PBEsol": 0.03}, "initial-state_part_in_r²SCAN_eV": -0.06, "final-state_part_in_r²SCAN_eV": 0.08}], "in_r²SCAN": {"bader_charge_without_and_with_the_hole_e": [0.02, -1.51], "correction_for_the_hole's_images_already_included_eV": 2.24}}], "agreement_of_the_functionals": {"shifts_whose_sign_they_agree_on": 1, "shifts_whose_sign_they_disagree_on": 0, "other_shifts_within_0.1_eV_of_zero_in_one_or_more": 1, "their_mean_span": "0.03 eV, or 18% of the shifts' mean size"}, "structure": {"about": "In Å, with z along the outward normal. The atoms with lines are numbered, and the slab's nearest atoms follow.", "cell_ang": [[10.872, 0.0, 0.0], [0.0, 10.872, 0.0], [0.0, 0.0, 21.0]], "atoms": ["Si1 0.00 0.00 0.00", "Si2 1.79 0.93 -1.22", "H 0.38 -0.38 1.39", "Si 0.51 2.21 -2.71", "Si -0.93 -1.79 -1.22", "Si 2.72 2.72 0.00", "Si 3.23 -0.51 -2.46", "Si -1.70 1.71 0.00", "H -2.08 2.08 1.39", "H 3.10 2.34 1.40", "Si -2.21 -0.51 -2.71"]}, "run_times": ["the ground state of a slab in VASP, in PBEsol and then r²SCAN, with its answer to a field (80 atoms): 344 s on 16 vCPUs (AMD EPYC).", "the ground state of a slab in VASP, in PBEsol and then r²SCAN and then HSE06 (80 atoms): 431 s on 16 vCPUs (AMD EPYC).", "a core hole of a slab in VASP, in PBEsol and then r²SCAN, 3 runs (80 atoms): 203 to 226 s each on 16 vCPUs (AMD EPYC).", "a core hole of a slab in VASP, in PBEsol and then r²SCAN and then HSE06, 3 runs (80 atoms): 253 to 455 s each on 16 vCPUs (AMD EPYC)."]}